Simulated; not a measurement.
{"formula": "La2PdAg", "space_group": "Amm2", "property": "electric field gradients and quadrupole couplings", "method": {"name": "r²SCAN", "program": "our DFT code", "known_error": "In our tests on 74 crystals, 83 quadrupole couplings of various elements lay typically 10% from the measured ones, and within 25% four times in five, though small ones can be far off."}, "notes": ["The gradients are for atoms at rest. Vzz is the tensor's principal value of largest size. A coupling is the size of eQVzz/h, for the isotope's tabulated quadrupole moment Q (Stone, IAEA, INDC(NDS)-0833, 2021). A site's number counts its element's sites in the structure's order.", "The gradient at Pd is what is left of large parts that cancel. In our repeats of gradients over 0.3 × 10²¹ V/m² that passed our other checks, our DFT code's and VASP's sizes differed by over a quarter at 3 of 36 sites of Pd and 12 of 55 of Pt."], "caution": "Some of these results are doubtful; see the notes after them.", "values": {"sites": {"La1": {"Vzz_1e21_V_per_m2": -3.9, "asymmetry": 0.0, "Vzz_axis": "along a", "isotope": "139La", "quadrupole_coupling_size_MHz": 19.4, "highest_NQR_line_MHz": 4.17}, "La2": {"Vzz_1e21_V_per_m2": 4.17, "asymmetry": 0.94, "Vzz_axis": "along c (towards a neighbouring Ag)", "isotope": "139La", "quadrupole_coupling_size_MHz": 20.8, "highest_NQR_line_MHz": 4.03}, "Pd": {"Vzz_1e21_V_per_m2": -5.35, "asymmetry": 0.85, "isotope": "105Pd", "quadrupole_coupling_size_MHz": 85.3, "highest_NQR_line_MHz": 23.1}, "Ag": {"Vzz_1e21_V_per_m2": -5.45, "asymmetry": 0.9}}}, "structure": {"cell": {"a": 4.8, "b": 4.035, "c": 11.245}, "sites": [["La", "2a", 0, 0, 0], ["La", "2b", 0.5, 0, 0.272], ["Pd", "2a", 0, 0, 0.7181], ["Ag", "2b", 0.5, 0, 0.5563]], "relaxed_in": "r²SCAN", "starting_structure": "a calculated one from the Open Quantum Materials Database"}, "ground_state": {"method": "r²SCAN", "program": "our DFT code", "energy_above_hull_meV_per_atom": 27, "magnetic_order": "none"}, "notes_on_the_results": {"notes": ["At Pd and Ag, a coarser mesh of k-points may change the gradient by up to a quarter, or by 0.04 × 10²¹ V/m² where it is small.", "Where the asymmetry is near 1, Vzz's sign and axis say little.", "The remaining notes are on the crystal's structure and ground state.", "Another structure of this formula, one built by analogy with a form of La₂CoAg, in space group P2_1/m, lies 20 meV per atom below the crystal."]}, "run_times": {"this_property": ["Our DFT code, r²SCAN single point with electric field gradients, 2 runs (4 atoms): 12 s (3,600 k-points) and 29 s (9,438 k-points) on 16 vCPUs (AMD EPYC)."]}}